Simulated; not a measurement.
{"formula": "Ca3In2P4", "space_group": "Pnnm", "property": "electric field gradients and quadrupole couplings", "method": {"name": "r²SCAN", "program": "dft", "known_error": "In our tests on 74 crystals, 83 quadrupole couplings of various elements lay typically 10% from the measured ones, and within 25% four times in five, though small ones can be far off."}, "notes": ["The gradients are for atoms at rest. Vzz is the tensor's principal value of largest size. A coupling is the size of eQVzz/h, for the isotope's tabulated quadrupole moment Q (Stone, IAEA, INDC(NDS)-0833, 2021). A site's number counts its element's sites in the structure's order.", "Spin–orbit coupling is left out, which can move the gradients at and beside In. In our tests it moved some heavy elements' by next to nothing, and Bi's in Bi₂Se₃ by over half.", "The remaining notes are on the crystal's structure and ground state.", "The gap in r²SCAN is typically 20 to 30% too narrow, by our tests."], "caution": "Some of these results are doubtful; see the notes after them.", "values": {"sites": {"Ca1": {"Vzz_1e21_V_per_m2": 2.59, "asymmetry": 0.39, "isotope": "43Ca", "quadrupole_coupling_size_MHz": 2.56, "highest_NQR_line_MHz": 0.539}, "Ca2": {"Vzz_1e21_V_per_m2": 2.21, "asymmetry": 0.01, "isotope": "43Ca", "quadrupole_coupling_size_MHz": 2.18, "highest_NQR_line_MHz": 0.467}, "In": {"Vzz_1e21_V_per_m2": -2.12, "asymmetry": 0.91, "Vzz_axis": "at 32° to its shortest bond (to P)", "isotope": "115In", "quadrupole_coupling_size_MHz": 39.5, "highest_NQR_line_MHz": 6.13}, "P1": {"Vzz_1e21_V_per_m2": -4.9, "asymmetry": 0.75}, "P2": {"Vzz_1e21_V_per_m2": -6.79, "asymmetry": 0.25}}}, "structure": {"cell": {"a": 6.523, "b": 15.802, "c": 4.188}, "sites": [["Ca", "2a", 0, 0, 0], ["Ca", "4g", 0.2711, 0.1953, 0], ["In", "4g", 0.1374, 0.4116, 0], ["P", "4g", 0.2363, 0.8283, 0], ["P", "4g", 0.2528, 0.569, 0]], "relaxed_in": "r²SCAN", "starting_structure": "a calculated one from the Alexandria database"}, "ground_state": {"method": "r²SCAN", "program": "dft", "energy_above_hull_meV_per_atom": 0, "magnetic_order": "none"}, "notes_on_the_results": {"notes": ["By Löwdin's projections, In's p orbital along the axis of Vzz holds 0.63 electrons, and the two across it 0.59 each on average. These counts move charge from anions to cations, so they compare only between sites with like neighbours, and to about 0.03 electron. In our tests an imbalance of under 0.2 electron followed the gradient poorly.", "Where the asymmetry is near 1, Vzz's sign and axis say little.", "The remaining notes are on the crystal's structure and ground state.", "Learned potentials relaxed some other structures of this formula and put them higher, and DFT didn't calculate them, so one may still be lower."]}, "run_times": {"this_property": ["r²SCAN single point with electric field gradients (18 atoms, 100 k-points): 22 s on 4 vCPUs (AMD EPYC).", "r²SCAN single point (18 atoms, 100 k-points): 31 s on 4 vCPUs (AMD EPYC).", "Together these used 3.5 vCPU-minutes."]}}